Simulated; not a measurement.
{"formula": "C9H12Cl2NO4P", "space_group": "P-1", "property": "band gap", "method": {"name": "HSE06, without phonons or spin–orbit coupling, but for the values that name the coupling", "program": "dft", "known_error": ""}, "notes": ["Coordinates of k are in the reciprocal axes of the conventional cell."], "structure": {"cell": {"a": 7.716, "b": 7.825, "c": 11.054, "alpha": 97.23, "beta": 110.54, "gamma": 101.56}, "sites": [["C", "2i", -0.0086, 0.2307, 0.4868], ["C", "2i", 0.0296, 0.7738, 0.3953], ["C", "2i", 0.0691, 0.8685, 0.8079], ["C", "2i", 0.1003, 0.3523, 0.72], ["C", "2i", 0.1403, 0.3594, 0.4765], ["C", "2i", 0.1744, 0.3836, 0.3611], ["C", "2i", 0.1541, 0.3507, 0.1377], ["C", "2i", 0.2483, 0.4814, 0.7139], ["C", "2i", 0.2683, 0.4874, 0.5946], ["H", "2i", 0.0348, 0.9662, 0.7476], ["H", "2i", 0.0254, 0.7383, 0.1679], ["H", "2i", 0.1137, 0.8648, 0.5997], ["H", "2i", 0.0939, 0.9253, 0.9092], ["H", "2i", 0.0336, 0.3777, 0.062], ["H", "2i", 0.1485, 0.8703, 0.3913], ["H", "2i", 0.198, 0.8341, 0.8047], ["H", "2i", 0.1995, 0.2447, 0.0929], ["H", "2i", 0.2901, 0.4986, 0.3759], ["H", "2i", 0.2725, 0.4708, 0.1814], ["H", "2i", 0.347, 0.5776, 0.8029], ["H", "2i", 0.4532, 0.7148, 0.6638], ["P", "2i", 0.4022, 0.9332, 0.1979], ["O", "2i", 0.0864, 0.3557, 0.8368], ["O", "2i", 0.1898, 0.881, 0.1498], ["O", "2i", 0.4079, 0.6121, 0.5869], ["O", "2i", 0.4926, 0.8775, 0.7797], ["N", "2i", 0.0917, 0.2911, 0.2394], ["Cl", "2i", 0.4895, 0.1557, 0.6315], ["Cl", "2i", 0.4852, 0.7838, 0.0743]], "relaxed_in": "r²SCAN+rVV10", "starting_structure": "a measured one from the Crystallography Open Database"}, "values": {"band_gap_eV": 3.44, "gap_type": "indirect, but nearly direct", "valence_top_at": "zone-boundary point k = (−0.5, 0.5, 0.5)", "conduction_bottom_at": "zone-boundary point k = (0, 0, 0.5)", "least_direct_gap_eV": 3.45, "least_direct_gap_at": "zone-boundary point k = (0, 0, 0.5)", "band_gap_with_spin_orbit_eV": 3.44}, "ground_state": {"method": "r²SCAN+rVV10", "program": "dft", "energy_above_hull_meV_per_atom": 189, "band_gap_eV": 2.71, "magnetic_order": "none"}, "notes_on_the_results": {"notes": ["Spin–orbit coupling doesn't change the gap in r²SCAN on this structure, and so is taken not to change HSE06's.", "The remaining notes are on the crystal's structure and ground state.", "Its volume ends 7% smaller than in the measured structure from which it began. The calculation leaves out thermal and zero-point expansion."]}, "run_times": {"this_property": ["HSE06 single point with band energies (58 atoms, 18 k-points, bands at 6 k-points): 19 s on 32 vCPUs (AMD EPYC).", "r²SCAN single point, 2 runs (58 atoms): 13 s (18 k-points) and 21 s (75 k-points) on 16 vCPUs (Intel Xeon).", "r²SCAN single point with band energies, 2 runs (58 atoms, 18 k-points): 8 s (bands at 29 k-points) and 22 s (bands at 108 k-points) on 16 vCPUs (AMD EPYC).", "r²SCAN+SOC single point with band energies (58 atoms, 18 k-points, with a search for the band edges over many further k-points): 38 s on 16 vCPUs (Intel Xeon).", "Together these used 37 vCPU-minutes.", "Of these, the runs added for a study of the band edges with spin–orbit coupling (methods run: r²SCAN, r²SCAN+SOC) used 27 vCPU-minutes.", "A calculation may also rest on runs that weren't added for it."]}}